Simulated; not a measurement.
{"formula": "MnGeAs2", "space_group": "I-42d", "property": "a U for most anions' p and metals' d shells, and the gap", "method": {"name": "ACBN0, starting from the crystal as relaxed in r²SCAN", "program": "Octopus 16.4; Quantum ESPRESSO 7.5", "run_in": "PBEsol+U by ACBN0", "as_run": ["Octopus calculated a U, less its J, for each shell below, from its own orbitals and occupations by ACBN0, self-consistently in PBEsol, starting from the ground state's magnetic order, without spin–orbit coupling and with no atom moved."], "by_quantity": ["band gap: PBEsol with ACBN0's U's"], "in_general": "ACBN0 gives most anions' p shells and most metals' filled or filling d shells a U, from their Hartree–Fock energy, self-consistently in PBEsol without spin–orbit coupling. Its orbitals aren't orthogonalised, which can change gaps by 1 eV. A magnet starts from its ground state's order, and its orbitals' states aren't searched. On 67 crystals, four magnetic, our tests missed measured gaps by 0.5 eV on average, and by up to 2.4. Octopus calculates the U's and the bands, and Quantum ESPRESSO checks the gap with the same U's. Our own scripts read the gaps from them."}, "notes": ["Octopus calculated a U, less its J, for each shell below, from its own orbitals and occupations by ACBN0, self-consistently in PBEsol, starting from the ground state's magnetic order, without spin–orbit coupling and with no atom moved.", "Hubbard U: Ge 3d 18.23, Mn 3d 7.41 and As 4p 2.52 eV. No other shell gets one. A state counts towards a U by its share on that shell, so the U is smaller, often by half, where the shell's band mixes with another.", "The band edges were sought on the k-mesh, and at the ground state's own edges and nearest valleys."], "values": {"band_gap_by_ACBN0_in_eV": 1.06, "mean_U_of_the_most_electronegative_anion's_p_shell_by_ACBN0_in_eV": 2.5}, "structure": {"cell": {"a": 5.823, "c": 11.066}, "sites": [["Mn", "4a", 0, 0, 0], ["Ge", "4b", 0, 0, 0.5], ["As", "8d", 0.2619, 0.25, 0.125]], "relaxed_in": "r²SCAN", "starting_structure": "a calculated one from the Alexandria database"}, "notes_on_the_results": {"notes": ["Band gap: those U's give 1.06 eV (Quantum ESPRESSO, which checks it, gives 1.09 eV). In plain PBEsol, on the same structure, the gap is 0.64 eV.", "Moments in those shells, with the ground state's in atomic spheres after them: Mn 3d 4.68 (4.09) μB."]}, "run_times": {"this_calculation": ["Octopus, PBEsol ACBN0 self-consistent DFT+U ground state with a second run without U (8 atoms, 32 k-points, 42×34×42 real-space grid, spin-polarised): 67 min on 32 vCPUs (Intel Xeon)."]}}